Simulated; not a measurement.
{"material": "amorphous Ca₀.₆Si₀.₄O₁.₄ on monolayer WSe₂", "family": "amorphous insulators on monolayer channels", "design": {"channel": "WSe2", "host": "Ca", "guest": "Si", "share": 0.4, "nitrogen": 0}, "what": "one cell of amorphous Ca₀.₆Si₀.₄O₁.₄", "formula": "Ca28O66Si19", "method": "Quenched from the melt with the learned potential PET-MAD, which also gave the vibrations, and relaxed with its cell in r²SCAN (our DFT code). The gap with vibrations is from one snapshot, so its difference from the gap at rest is noisy. A gap is at Γ. It passes over one filled level for every 20 anions, and up to as many empty ones that are spread over fewer than ten atoms. The optical permittivity is from r²SCAN in VASP.", "check_against_measurements": {"summary": "This method failed its check, against 20 barriers for holes by photoemission on MoS₂ and WS₂ of one or more layers. A change of insulator was 1.31 eV off (root mean square), where 0.5 was allowed and predicting no change gives 1.28. The values were 1.0 eV off, and the worst, one each of TiO₂ and ZnO, 2.5 eV. Three changes of channel on silica were 0.95 eV off, against 0.57. Six conduction edges by internal photoemission were from 0.4 eV too low to 1.4 eV too high. These figures are from before hydrogen was tethered to the anions in the melt. The channel's gap, which the barrier for electrons subtracts, is unchecked, as are the density, the permittivity and the bonds.", "properties": {}}, "caveats": ["By our own rule, a cell is partly crystallised if its cations' strongest Bragg peak is over half a perfect crystal's. Glassy ones have 0.15 to 0.4 of it, and some lie between.", "The hybrid's gaps of these glasses can miss those of real films by about 2 eV either way. Silica's is 9.9 eV against a measured 8.9 (Afanas'ev and Stesmans, 2000)."], "quench_ps": 13.8, "partly_crystallised": false, "density_g_cm3": 2.677, "optical_permittivity_zz": 2.627, "gap_ev": {"r2scan": 4.166, "hse06": 5.106, "dielectric_dependent_pbe0": 6.981, "dielectric_dependent_pbe0_with_vibrations": 6.738}, "cations": {"Ca": {"anions_around": 5.75, "median_bond_angstrom": 2.37}, "Si": {"anions_around": 4.0, "median_bond_angstrom": 1.627}}, "largest_force_left_ev_angstrom": 0.04, "structure_from_learned_potential": {"lattice_angstrom": [[11.941, 0.0, 0.0], [0.0, 11.941, 0.0], [0.0, 0.0, 11.941]], "sites_fractional": [["O", 0.1096, 0.9415, 0.8577], ["O", 0.9575, 0.1028, 0.4017], ["O", 0.5944, 0.5123, 0.5824], ["O", 0.3291, 0.5324, 0.7156], ["Ca", 0.6519, 0.5871, 0.4064], ["Ca", 0.7314, 0.9079, 0.0163], ["Ca", 0.6333, 0.1727, 0.9606], ["Ca", 0.0337, 0.5128, 0.2904], ["O", 0.291, 0.8493, 0.2125], ["Si", 0.9523, 0.0021, 0.0853], ["O", 0.061, 0.6491, 0.512], ["Ca", 0.3655, 0.9114, 0.3823], ["Si", 0.6182, 0.7495, 0.8444], ["O", 0.779, 0.2933, 0.5211], ["O", 0.7648, 0.4743, 0.8307], ["Si", 0.689, 0.3889, 0.9001], ["Ca", 0.9024, 0.7285, 0.4432], ["O", 0.8053, 0.9872, 0.4996], ["O", 0.7341, 0.2474, 0.2998], ["Ca", 0.4689, 0.1628, 0.6574], ["O", 0.2995, 0.2119, 0.7323], ["Ca", 0.2708, 0.3739, 0.3533], ["O", 0.473, 0.9229, 0.1081], ["Ca", 0.5009, 0.4814, 0.7619], ["O", 0.1922, 0.2269, 0.4801], ["O", 0.7181, 0.7811, 0.7535], ["Ca", 0.7948, 0.0522, 0.3083], ["Si", 0.3557, 0.848, 0.0978], ["O", 0.5363, 0.876, 0.4387], ["O", 0.4908, 0.0885, 0.8545], ["O", 0.646, 0.9065, 0.2484], ["O", 0.5684, 0.9954, 0.6728], ["O", 0.8943, 0.995, 0.9663], ["Ca", 0.8651, 0.3044, 0.1622], ["O", 0.2042, 0.6108, 0.8957], ["O", 0.4223, 0.4959, 0.4302], ["O", 0.895, 0.8974, 0.1619], ["O", 0.678, 0.7277, 0.9646], ["O", 0.7525, 0.3192, 0.9985], ["Ca", 0.7906, 0.4671, 0.639], ["Si", 0.241, 0.1005, 0.4746], ["Si", 0.5748, 0.994, 0.8062], ["O", 0.3861, 0.1056, 0.4716], ["Si", 0.8457, 0.7257, 0.7139], ["O", 0.5418, 0.8676, 0.8573], ["O", 0.2123, 0.0433, 0.3538], ["O", 0.4533, 0.341, 0.5912], ["O", 0.2415, 0.7937, 0.4363], ["Si", 0.474, 0.409, 0.0122], ["O", 0.5903, 0.4715, 0.9637], ["Si", 0.1714, 0.9887, 0.9692], ["Ca", 0.562, 0.3605, 0.2234], ["Si", 0.0737, 0.5261, 0.5658], ["O", 0.2209, 0.0145, 0.5762], ["O", 0.7004, 0.0158, 0.8561], ["O", 0.8413, 0.5633, 0.3492], ["O", 0.9254, 0.1127, 0.1584], ["Ca", 0.1369, 0.8269, 0.583], ["Ca", 0.267, 0.3661, 0.6355], ["O", 0.8032, 0.6938, 0.1657], ["Si", 0.6887, 0.2723, 0.4266], ["Ca", 0.3638, 0.7624, 0.855], ["O", 0.6055, 0.3836, 0.4153], ["Ca", 0.057, 0.7535, 0.8617], ["O", 0.9037, 0.6541, 0.8106], ["O", 0.501, 0.2817, 0.0516], ["O", 0.8131, 0.6595, 0.6015], ["Si", 0.5591, 0.994, 0.1847], ["O", 0.9651, 0.4465, 0.564], ["O", 0.2148, 0.5247, 0.2483], ["O", 0.0035, 0.7272, 0.2584], ["Ca", 0.3564, 0.2147, 0.9093], ["Ca", 0.8824, 0.996, 0.7761], ["O", 0.891, 0.4957, 0.1418], ["O", 0.7183, 0.7673, 0.4081], ["Ca", 0.6711, 0.8779, 0.5701], ["O", 0.1747, 0.4665, 0.4927], ["O", 0.6113, 0.3107, 0.8207], ["O", 0.2798, 0.9035, 0.9935], ["O", 0.3898, 0.7263, 0.0473], ["Ca", 0.8371, 0.5937, 0.9666], ["Ca", 0.1589, 0.0915, 0.7326], ["Si", 0.803, 0.563, 0.2199], ["Ca", 0.5604, 0.641, 0.1097], ["Ca", 0.275, 0.5614, 0.0723], ["Ca", 0.2763, 0.6198, 0.4073], ["O", 0.2059, 0.1153, 0.9482], ["O", 0.1158, 0.5283, 0.6988], ["O", 0.5239, 0.6634, 0.809], ["Si", 0.4724, 0.1568, 0.3776], ["Ca", 0.9717, 0.2811, 0.4752], ["O", 0.2175, 0.7304, 0.7266], ["O", 0.6486, 0.0609, 0.1125], ["Ca", 0.0809, 0.1524, 0.2679], ["O", 0.4458, 0.4843, 0.1224], ["O", 0.9275, 0.8335, 0.6991], ["O", 0.4246, 0.2649, 0.3177], ["O", 0.9799, 0.0688, 0.6255], ["Ca", 0.127, 0.8664, 0.3106], ["Si", 0.5099, 0.4325, 0.5107], ["O", 0.0052, 0.8984, 0.4643], ["O", 0.9701, 0.7324, 0.0298], ["O", 0.0891, 0.9808, 0.0846], ["Si", 0.9269, 0.7586, 0.1532], ["O", 0.3754, 0.412, 0.9225], ["O", 0.5916, 0.1716, 0.4466], ["Si", 0.2198, 0.5961, 0.7599], ["Si", 0.9398, 0.0121, 0.5057], ["Si", 0.6079, 0.8118, 0.3448], ["O", 0.6758, 0.5186, 0.2116], ["O", 0.5436, 0.7097, 0.2862], ["O", 0.4892, 0.0588, 0.2815], ["O", 0.0188, 0.3229, 0.2899]]}, "structure_after_r2scan": {"lattice_angstrom": [[11.845, 0.118, 0.008], [0.118, 12.166, -0.252], [0.008, -0.252, 11.677]], "sites_fractional": [["O", 0.1333, 0.9343, 0.847], ["O", 0.9734, 0.0928, 0.3909], ["O", 0.6001, 0.5107, 0.5969], ["O", 0.3209, 0.5296, 0.7129], ["Ca", 0.6632, 0.601, 0.432], ["Ca", 0.729, 0.9012, 0.0162], ["Ca", 0.6283, 0.173, 0.9786], ["Ca", 0.0309, 0.5138, 0.2924], ["O", 0.298, 0.8693, 0.2174], ["Si", 0.9541, 0.9853, 0.0731], ["O", 0.0645, 0.6411, 0.5068], ["Ca", 0.3654, 0.9158, 0.3978], ["Si", 0.5963, 0.7487, 0.8412], ["O", 0.785, 0.2817, 0.5319], ["O", 0.7795, 0.4561, 0.8273], ["Si", 0.6974, 0.3746, 0.8913], ["Ca", 0.9064, 0.7323, 0.4511], ["O", 0.8095, 0.004, 0.4888], ["O", 0.7614, 0.2417, 0.3058], ["Ca", 0.4874, 0.1837, 0.6743], ["O", 0.3047, 0.2142, 0.7406], ["Ca", 0.2358, 0.355, 0.3412], ["O", 0.489, 0.9149, 0.1078], ["Ca", 0.4944, 0.484, 0.7661], ["O", 0.1829, 0.224, 0.5051], ["O", 0.6813, 0.7605, 0.7327], ["Ca", 0.8001, 0.0525, 0.2979], ["Si", 0.3638, 0.8557, 0.1012], ["O", 0.5387, 0.8862, 0.4483], ["O", 0.4842, 0.0905, 0.8759], ["O", 0.6516, 0.9102, 0.2582], ["O", 0.5652, 0.0105, 0.6805], ["O", 0.9037, 0.9607, 0.9487], ["Ca", 0.8664, 0.2994, 0.1535], ["O", 0.1972, 0.617, 0.8978], ["O", 0.4501, 0.5047, 0.4218], ["O", 0.8962, 0.8897, 0.1557], ["O", 0.6696, 0.7323, 0.9573], ["O", 0.7606, 0.3045, 0.9889], ["Ca", 0.7969, 0.4546, 0.6338], ["Si", 0.2437, 0.105, 0.481], ["Si", 0.5634, 0.9953, 0.8155], ["O", 0.3878, 0.1191, 0.4805], ["Si", 0.8157, 0.725, 0.6993], ["O", 0.5241, 0.8692, 0.8499], ["O", 0.2176, 0.0524, 0.3539], ["O", 0.4548, 0.3499, 0.5887], ["O", 0.2472, 0.787, 0.4326], ["Si", 0.4813, 0.4154, 0.0116], ["O", 0.6002, 0.4635, 0.9559], ["Si", 0.18, 0.9883, 0.9664], ["Ca", 0.5252, 0.4022, 0.2509], ["Si", 0.0755, 0.5218, 0.5611], ["O", 0.2308, 0.0103, 0.5734], ["O", 0.6918, 0.008, 0.8667], ["O", 0.8425, 0.5689, 0.3495], ["O", 0.9237, 0.1012, 0.1389], ["Ca", 0.148, 0.8311, 0.5819], ["Ca", 0.2667, 0.3596, 0.6379], ["O", 0.8017, 0.6883, 0.1619], ["Si", 0.6994, 0.2675, 0.4278], ["Ca", 0.3446, 0.7687, 0.8571], ["O", 0.6215, 0.3816, 0.4216], ["Ca", 0.0487, 0.7597, 0.8653], ["O", 0.8861, 0.6829, 0.8066], ["O", 0.5026, 0.2968, 0.0659], ["O", 0.8075, 0.6381, 0.5923], ["Si", 0.5635, 0.9933, 0.1928], ["O", 0.9704, 0.4409, 0.5461], ["O", 0.2153, 0.5183, 0.2487], ["O", 0.0027, 0.7261, 0.2617], ["Ca", 0.3488, 0.22, 0.923], ["Ca", 0.8654, 0.0033, 0.765], ["O", 0.8877, 0.4882, 0.1407], ["O", 0.7229, 0.7763, 0.4175], ["Ca", 0.6807, 0.9032, 0.5726], ["O", 0.1851, 0.4632, 0.4939], ["O", 0.6163, 0.297, 0.8114], ["O", 0.2949, 0.9161, 0.9955], ["O", 0.3837, 0.7314, 0.0503], ["Ca", 0.8325, 0.5941, 0.9566], ["Ca", 0.1637, 0.0957, 0.7319], ["Si", 0.7985, 0.5613, 0.2192], ["Ca", 0.5615, 0.6533, 0.1104], ["Ca", 0.2726, 0.5696, 0.0721], ["Ca", 0.284, 0.6103, 0.4115], ["O", 0.197, 0.117, 0.9568], ["O", 0.1041, 0.5272, 0.7009], ["O", 0.4993, 0.6618, 0.8241], ["Si", 0.4695, 0.1636, 0.3794], ["Ca", 0.9783, 0.2692, 0.4694], ["O", 0.2048, 0.7241, 0.7228], ["O", 0.6546, 0.0592, 0.1239], ["Ca", 0.0872, 0.1353, 0.2456], ["O", 0.4475, 0.5054, 0.1135], ["O", 0.8641, 0.8428, 0.6625], ["O", 0.4146, 0.2689, 0.3236], ["O", 0.9844, 0.0657, 0.6257], ["Ca", 0.1308, 0.8623, 0.3088], ["Si", 0.521, 0.4354, 0.5134], ["O", 0.01, 0.8953, 0.4653], ["O", 0.9745, 0.716, 0.0305], ["O", 0.0928, 0.9676, 0.0784], ["Si", 0.9257, 0.7514, 0.1537], ["O", 0.3819, 0.4105, 0.9187], ["O", 0.5956, 0.1758, 0.4386], ["Si", 0.211, 0.595, 0.7591], ["Si", 0.9462, 0.0128, 0.4991], ["Si", 0.6113, 0.8182, 0.3526], ["O", 0.6699, 0.5238, 0.214], ["O", 0.5461, 0.7188, 0.2917], ["O", 0.4812, 0.0605, 0.2825], ["O", 0.0473, 0.3132, 0.2835]]}, "run_times": ["r²SCAN and HSE06 on the channel in our DFT code, 2 runs (3 to 12 atoms): 24 to 45 s each on 16 vCPUs (AMD EPYC, Intel Xeon).", "melt, quench and vibrations of the glass with PET-MAD, 6 runs (113 atoms): 1,828 to 2,548 s each on 4 vCPUs (AMD EPYC).", "r²SCAN relaxation of the glass in our DFT code, 6 runs (113 atoms): 233 to 663 s each on 16 vCPUs (AMD EPYC, Intel Xeon).", "levels of the glass in our DFT code, once with HSE06 and twice with dielectric-dependent PBE0, 6 runs (113 atoms): 206 to 513 s each on 16 vCPUs (AMD EPYC, Intel Xeon).", "melt and quench of the film with PET-MAD, 16 runs (144 atoms): 1,176 to 3,022 s each on 4 vCPUs (AMD EPYC, Intel Xeon).", "relaxation of the sheet on the film with PET-MAD and D3, 16 runs (180 atoms): 320 to 656 s each on 4 vCPUs (AMD EPYC, Intel Xeon).", "r²SCAN+rVV10 relaxation of the stack in our DFT code, 16 runs (180 atoms): 82 to 363 s each on 16 vCPUs (AMD EPYC, Intel Xeon)."]}